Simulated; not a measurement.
{"formula": "C14H13N3", "space_group": "P-1", "property": "Bader charges", "method": {"name": "r²SCAN+rVV10, with Bader's analysis of the density", "program": "our DFT code", "known_error": "In our tests on over 100 crystals, our DFT code's and VASP's mean charges of an element differed by 0.01 e in the median, and by about 0.3 e at most, in perchlorates, where our DFT code's match a calculation with all the electrons."}, "notes": ["Sites are numbered by element in the order of the structure's list, and are given only where an element's atoms differ by 0.05 e or more.", "A Bader charge is not an oxidation state: in a salt it's usually smaller, and in an alloy it also counts how the atoms share the space.", "Our own script averages the atoms' charges, and gives any maximum of the density on a bond between two like atoms of a non-metal or metalloid to those atoms.", "The remaining notes are on the crystal's structure and ground state.", "In a crystal of molecules, the gap in r²SCAN+rVV10 was typically 35 to 45% narrower than by G₀W₀ in our tests."], "structure": {"cell": {"a": 7.765, "b": 7.9, "c": 9.149, "alpha": 89.04, "beta": 86.31, "gamma": 87.61}, "sites": [["C", "2i", 0.0037, 0.1548, 0.3195], ["C", "2i", 0.0029, 0.9199, 0.8286], ["C", "2i", 0.1269, 0.7806, 0.4362], ["C", "2i", 0.1399, 0.8473, 0.5791], ["C", "2i", 0.1513, 0.227, 0.3638], ["C", "2i", 0.1522, 0.2939, 0.5036], ["C", "2i", 0.1922, 0.5968, 0.1398], ["C", "2i", 0.2284, 0.5418, -0.0031], ["C", "2i", 0.2852, 0.7283, 0.1928], ["C", "2i", 0.2949, 0.915, 0.6184], ["C", "2i", 0.3082, 0.3752, 0.5527], ["C", "2i", 0.3545, 0.6155, 0.9051], ["C", "2i", 0.4135, 0.8016, 0.1003], ["C", "2i", 0.4469, 0.7454, 0.9585], ["H", "2i", 0.1198, 0.0921, 0.108], ["H", "2i", -0.0306, 0.9455, 0.1812], ["H", "2i", 0.0933, 0.539, 0.2095], ["H", "2i", 0.1056, 0.8577, 0.8888], ["H", "2i", 0.1564, 0.4387, 0.9576], ["H", "2i", 0.2658, 0.2317, 0.2902], ["H", "2i", 0.2778, 0.5095, 0.5727], ["H", "2i", 0.3457, 0.3177, 0.656], ["H", "2i", 0.359, 0.8683, 0.3613], ["H", "2i", 0.3828, 0.5706, 0.7947], ["H", "2i", 0.4164, 0.3631, 0.4712], ["H", "2i", 0.4539, 0.1955, 0.111], ["H", "2i", 0.4872, 0.9019, 0.1414], ["N", "2i", 0.0167, 0.2894, 0.6013], ["N", "2i", 0.2642, 0.7908, 0.3358], ["N", "2i", 0.4248, 0.968, 0.6487]], "relaxed_in": "r²SCAN+rVV10", "starting_structure": "a measured one from the Crystallography Open Database"}, "values": {"mean_charges_e": {"C": 0.2, "H": 0.08, "N": -1.31}, "charges_of_unlike_sites_e": {"C1": 0.01, "C2": -0.03, "C3": 1.12, "C4": 0.1, "C5": -0.01, "C6": 0.58, "C7": -0.02, "C8": -0.04, "C9": 0.36, "C10": 0.9, "C11": -0.02, "C12": -0.03, "C13": -0.05, "C14": -0.03, "H1": 0.03, "H2": 0.06, "H3": 0.09, "H4": 0.07, "H5": 0.05, "H6": 0.06, "H7": 0.03, "H8": 0.05, "H9": 0.47, "H10": 0.04, "H11": 0.03, "H12": 0.04, "H13": 0.07}, "mean_basin_volumes_Å3": {"C": 10.0, "H": 6.5, "N": 16.4}}, "ground_state": {"method": "r²SCAN+rVV10", "program": "our DFT code", "energy_above_hull_meV_per_atom": 175, "magnetic_order": "none"}, "notes_on_the_results": {"notes": ["The basins leave out 2% of the cell, where the density is under 0.001 electrons per bohr³.", "The remaining notes are on the crystal's structure and ground state.", "Its volume ends 7% smaller than in the measured structure from which it began. The calculation leaves out thermal and zero-point expansion."]}, "run_times": {"this_property": ["Our DFT code, r²SCAN+rVV10 single point with Bader charges (60 atoms, 72 k-points): 31 s on 16 vCPUs (AMD EPYC)."]}}